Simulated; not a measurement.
{"formula": "Rb2Li2SiO4", "space_group": "P-1", "property": "relaxed structure and formation energy", "method": {"name": "r²SCAN", "program": "dft", "known_error": "On oxides and halides in our tests, it missed measured formation enthalpies by 0.07 eV per atom and volumes by 1% on average. Its competing phases and elements may have used one too. Put on one zero, their energies agreed within 0.13 meV per atom in nine of ten, but about one magnetic run in fifty ended in another state."}, "notes": ["A learned potential took the relaxation's first steps, and DFT finished it. No distortion of lower symmetry was looked for, except any that an order of spins or orbitals brings, so the crystal may be unstable against one.", "The hull is built from a list of measured and predicted phases of these elements, in the same method. Most of those were relaxed by a learned potential and then loosely by DFT, which in a few left the potential's cell as it was.", "A label such as Rb1 counts that element's sites, in the structure's order.", "The formation energy is relative to bcc Rb, bcc Li, diamond Si and O₂ molecules.", "Our list of phases has no other structure of this formula, so none was compared.", "The gap in r²SCAN is typically 20 to 30% too narrow, by our tests."], "values": {"formation_energy_eV_per_atom": -2.393, "energy_above_hull_meV_per_atom": 0, "cohesive_energy_eV_per_atom": 4.69, "band_gap_eV": 4.78, "gap_is_direct": false, "least_direct_gap_eV": 4.88, "density_g_per_cm3": 3.6, "volume_Å3_per_atom": 14.2, "magnetic_order": "none", "dimensions_of_bonding": 3, "is_polar": false, "nearest_neighbours_Å": {"Si–O": 1.62, "Li–O": 1.86, "Rb–O": 2.76}, "neighbours": {"Rb1": "7 O at 2.92 to 3.20 Å and 4 Li at 3.00 to 3.25 Å [1 more O at 3.38 Å]", "Rb2": "6 O at 2.76 to 3.27 Å and 3 Rb (1 at 3.28, 1 at 3.36 and 1 at 3.38 Å) [1 more O at 3.44 Å]", "Li1 and Li2": "4 O at 1.86 to 2.14 Å [LiO₄, with angles of 81 to 128°]", "Si": "4 O at 1.62 to 1.67 Å [SiO₄ tetrahedron, angles 104 to 113°]", "O1": "1 Si at 1.66 Å, 3 Li (1 at 1.93, 1 at 1.99 and 1 at 2.14 Å) and 2 Rb at 3.06 Å", "O2": "1 Si at 1.62 Å and 6 Rb at 2.76 to 3.27 Å", "O3": "1 Si at 1.67 Å, 3 Li (1 at 1.93, 1 at 1.94 and 1 at 1.97 Å) and 1 Rb at 2.92 Å", "O4": "1 Si at 1.65 Å, 2 Li at 1.86 and 1.98 Å and 4 Rb at 2.80 to 3.20 Å"}, "shortest_distances_of_other_pairs_Å": {"Li–Li": 2.41, "Li–Si": 2.5, "Rb–Si": 3.31}, "lowest_mixture_of_other_formulas": [{"formula": "Rb3LiSiO4", "space_group": "P2_1/c", "share_of_atoms": 0.6, "formation_energy_eV_per_atom": -2.282, "structure_is_by_analogy": true}, {"formula": "RbLi7Si2O8", "space_group": "C2/m", "share_of_atoms": 0.4, "formation_energy_eV_per_atom": -2.515, "structure_is_from": "the Materials Project"}], "energy_above_that_mixture_meV_per_atom": -18}, "structure": {"cell": {"a": 5.458, "b": 5.634, "c": 8.672, "alpha": 83.65, "beta": 74.92, "gamma": 85.94}, "sites": [["Rb", "2i", 0.025, 0.1521, 0.2651], ["Rb", "2i", 0.2911, 0.7256, 0.0205], ["Li", "2i", 0.1971, 0.593, 0.4197], ["Li", "2i", 0.4287, 0.1857, 0.4387], ["Si", "2i", 0.3535, 0.3137, 0.72], ["O", "2i", 0.1398, 0.3581, 0.6128], ["O", "2i", 0.2298, 0.2057, 0.9023], ["O", "2i", 0.4196, 0.8663, 0.3807], ["O", "2i", 0.4994, 0.5598, 0.7191]], "relaxed_in": "r²SCAN", "before_relaxation": {"source": "a calculated one from the Materials Project", "space_group": "P-1", "cell": {"a": 5.52, "b": 5.705, "c": 8.85, "alpha": 83.68, "beta": 75.39, "gamma": 85.71}, "sites": [["Rb", "2i", 0.0233, 0.1495, 0.2687], ["Rb", "2i", 0.2921, 0.7284, 0.0179], ["Li", "2i", 0.197, 0.5934, 0.4184], ["Li", "2i", 0.4321, 0.1885, 0.4382], ["Si", "2i", 0.3544, 0.3125, 0.7185], ["O", "2i", 0.1434, 0.3588, 0.6096], ["O", "2i", 0.2292, 0.2026, 0.8976], ["O", "2i", 0.4184, 0.8671, 0.3809], ["O", "2i", 0.4986, 0.5578, 0.72]]}}, "notes_on_the_results": {"notes": ["Through its 4 O, each Li shares edges with 2 Li and 1 Si, and corners with 3 Li (Li–O–Li 102 to 142°) and 2 Si. Through its 4 O, Si shares edges with 2 Li, and corners with 4 Li. That count leaves out Rb.", "The relaxed crystal is itself among the listed phases, one from the Materials Project, and the Materials Project or the COD lists a sample in its space group.", "No moments survive from a start with parallel spins.", "The band gap is indirect, from a point near k = (0.01, 0.19, −0.34) to Γ. The least direct gap lies at Γ. Here k is in the reciprocal axes of the conventional cell."]}, "run_times": {"relaxation_and_ground_state": ["The learned potential PET-MAD, first guess at the structure, which DFT may not use (18 atoms): 16 s on 4 vCPUs (AMD EPYC).", "r²SCAN single point, 2 runs (18 atoms): 7 s (36 k-points, spin-polarised) and 13 s (168 k-points) on 16 vCPUs (AMD EPYC).", "r²SCAN relaxation (18 atoms, 36 k-points, 6 steps): 11 s on 16 vCPUs (AMD EPYC).", "r²SCAN single point with band energies, 2 runs (18 atoms, 36 k-points): 10 s (bands at 30 k-points) and 15 s (bands at 145 k-points) on 16 vCPUs (AMD EPYC).", "Together these used 16 vCPU-minutes."]}}